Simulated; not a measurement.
{"formula": "CrICl2", "space_group": "C2/m", "property": "altermagnetism and spin splitting", "method": {"name": "r²SCAN+U+rVV10 (U = 1 eV on Cr)", "program": "dft", "known_error": "Its classing of a given order agreed with a second analysis for all 137 antiferromagnets in our tests, so it is as sure as the calculated order and structure."}, "notes": ["The values leave out spin–orbit coupling.", "The remaining notes are on the crystal's structure and ground state.", "In our tests on five chlorides and bromides, the gap in r²SCAN with a U was up to 1.5 eV too narrow.", "r²SCAN+U+rVV10 can choose the wrong magnetic order, or give one to a crystal that really has none."], "structure": {"cell": {"a": 6.065, "b": 11.449, "c": 6.239, "beta": 102.55}, "sites": [["Cr", "4g", 0, 0.174, 0], ["I", "4i", 0.22, 0, 0.2552], ["Cl", "8j", 0.2311, 0.3154, 0.2209]], "relaxed_in": "r²SCAN+U+rVV10 (U = 1 eV on Cr)", "starting_structure": "a calculated one, made by putting other elements into a structure from the Materials Project or the Crystallography Open Database and relaxing it with the learned potential PET-OMat"}, "values": {"is_altermagnet": false, "largest_spin_moment_within_a_sphere_μB": 2.83}, "ground_state": {"method": "r²SCAN+U+rVV10", "program": "dft", "energy_above_hull_meV_per_atom": 9, "magnetic_order": "antiferromagnetic"}, "notes_on_the_results": {"notes": ["In the calculated order, spins are parallel out to 6.06 Å, and opposed in all of the Cr–Cr pairs at 6.24 Å and in none at 6.48 Å. The real crystal's pattern can be another.", "It isn't an altermagnet, since a translation takes one spin's atoms to the other's, which makes the two spins' bands the same at every k-point. None of the orders that were searched is one."]}}